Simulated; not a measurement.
{"molecule": "ZrCl3(hfac)", "what": "How trichloro(hexafluoroacetylacetonato)zirconium ionises, takes up an electron and breaks into ions, in the gas", "formula": "C5HCl3F6O2Zr", "ligands": {"hfac": "hexafluoroacetylacetonato"}, "about": "Each species is calculated as one molecule in vacuum, in its lowest form found. Molecules are chosen to fill series, and some have never been made.", "series": ["The ions of MCl3(hfac), in the gas", "The ions of ZrCl3X, in the gas", "Ions by the loss of Cl from MCl3(hfac), in the gas", "Ions by the loss of Cl from ZrCl3X, in the gas", "Ions by the loss of hfac from MCl3(hfac), in the gas", "Ions by the loss of X from ZrCl3X, in the gas"], "method": {"program": "PySCF 2.15.1, with density fitting. Our own code converges most of its orbitals, by direct minimisation, moves the atoms, and does some of its sums in a faster order.", "structures": "Relaxed in ωB97X-D3(BJ) and def2-TZVP (def2-SVP on C and H past 12 atoms), with core potentials beyond Kr, and with diffuse s and p functions for an anion. Differences of its forces gave the harmonic vibrations. Hirshfeld's charges and spins rest on spherical, spin-restricted Hartree–Fock atoms in their ground configurations, with fractional fillings.", "search": "A neutral's shapes, conformers and spins were searched with the learned potential OrbMol-v2, and then with DFT. Each ion was relaxed in its likely spins, first in def2-SVP, from the neutral's structure, from forms that the potential proposed and, with up to 8 atoms, from stretched and bent ones. It's the lowest form that any start reached, even if its bonds changed. Other isomers weren't searched for, and may lie lower.", "energies": "Differences of single points on those structures, with all electrons and scalar relativity (X2C), in x2c-TZVPPall with diffuse s, p and d functions (on H, x2c-TZVPall with a diffuse s). Each electronic state is the lowest found in ωB97X-D3(BJ), and the other methods start from it. Open shells are unrestricted, and so is a singlet where that was found to lower it. The main method is ωB97M-V, whose VV10 term is added after convergence, and B2GP-PLYP is a double hybrid. Each species has the spin that is lowest in ωB97M-V, unless all three other functionals put another lower. PBE0, and r²SCAN more so, tend to spread a hole or an extra electron too widely, which makes such ions too stable. An anion counts only if it holds its electron, in ωB97M-V and at its own structure, since the energy of one that doesn't depends on the basis.", "shared_terms": "Every method's value includes the same spin–orbit shift, from two-component X2C with Boettger's screening, in a split-valence basis, with 30% exact and 70% non-collinear Slater exchange, whose spin part is scaled where a transition metal's spin would otherwise change. In tests that scaling itself lowered a state by up to 0.14 eV (2% of an ionisation energy), and which states had it isn't recorded. The shift can also miss much of a degenerate level's lowering, which matters most in small radicals of heavy metals. Adiabatic values and thresholds are for 0 K, with the same unscaled zero-point energies. Vertical ones have none. An affinity is positive where the anion lies below the neutral.", "neutrals_whose_search_was_refined_in_PBE0-D3(BJ)_in_dft": ["ZrCl3(hfac)", "ZrCl3", "hfac"]}, "checks_against_measurements": ["On 24 measured vertical ionisation energies of transition metals' compounds (d⁰ and d¹⁰ halides and oxides, metallocenes and two carbonyls), ωB97M-V is off by a mean of 0.22 eV (2.3%), which passes the limit of 5% that was set beforehand, as do its trends. It had no case like this one, so this counts as unchecked.", "On 23 measured adiabatic ionisation energies of transition metals' compounds (small oxides, carbonyls, Cp compounds and three monofluorides), ωB97M-V is off by a mean of 0.22 eV (2.9%), which passes the limit of 5% that was set beforehand, as do its trends. It had no case like this one, so this counts as unchecked.", "On 36 measured adiabatic electron affinities of transition metals' compounds (mostly oxides and carbonyls, with only two halides), ωB97M-V is off by a mean of 0.20 eV (9.8%), which passes the limit of 12% that was set beforehand, as do its trends. It had no case like this one, so this counts as unchecked.", "On 14 measured vertical detachment energies (two thirds of them of metal halides' closed-shell anions), ωB97M-V is off by a mean of 0.13 eV (2.7%), but that is too few to judge. It gave no value for 1 more. Its mean signed error is -2.0%, and its largest is 0.22 eV. Its differences between related molecules are 17% off, and 5 of the 5 that are clearly not zero have the right sign. The other methods' mean errors are PBE0-D3(BJ) 11.1% on 14, r²SCAN-D4 15.0% on 14, B2GP-PLYP-D3(BJ) 5.4% on 14, CCSD(T) 1.2% on 14.", "On 16 measured thresholds of dissociative ionisation (of halomethanes, three hydrides and three carbonyls), ωB97M-V is off by a mean of 0.25 eV (2.1%), which passes the limit of 3% that was set beforehand, as do its trends. It had no case like this one, so this counts as unchecked.", "Vertical affinities and the other thresholds have no check of their own."], "check_of_the_search": "120 of these molecules, of up to 25 atoms, were drawn at random and calculated again from other starts, with twice the search. Of 63 main-group ones, 59 kept their ionisation energies and adiabatic affinity within 0.05 eV (about 0.5% of an ionisation energy), and in 1 a value changed by over 0.2 eV or only one search found the ion. Of 57 with a transition metal, 54 kept their ionisation energies and adiabatic affinity within 0.05 eV (about 0.5% of an ionisation energy), and in none a value changed by over 0.2 eV or only one search found the ion.", "check_in_a_second_code": "Psi4 1.11 repeated ωB97M-V's single points for 56 small molecules drawn at random, from its own first guess and with no search for the electronic state. Of 99 adiabatic ionisation energies and affinities, 88 agree within 0.02 eV (about 0.2% of an ionisation energy, or 1% of an affinity), and 9 differ by over 0.1 eV. In 8 of those Psi4's total energies are the higher, as they would be if it stopped in a higher state. The median difference is 0.3 meV. ", "doubts": ["Some of these results are doubtful; see the notes after them."], "ionisation": {"vertical_ionisation_energy": {"eV": {"ωB97M-V": 10.77, "PBE0-D3(BJ)": 10.46, "r²SCAN-D4": 10.15, "B2GP-PLYP-D3(BJ)": 10.85}, "agreement": "They agree on its sign, and span 0.70 eV (6% of ωB97M-V's).", "of_which_eV": {"spin–orbit": 0.0}}, "adiabatic_ionisation_energy": {"eV": {"ωB97M-V": 10.15, "PBE0-D3(BJ)": 9.95, "r²SCAN-D4": 9.92, "B2GP-PLYP-D3(BJ)": 10.15}, "agreement": "They agree on its sign, and span 0.23 eV (2% of ωB97M-V's).", "of_which_eV": {"zero-point": 0.0, "spin–orbit": 0.0}}, "the_ion's_relaxation_from_the_neutral's_structure_in_ωB97M-V_eV": -0.62, "the_orbital_that_is_emptied_in_ωB97M-V": {"percent_on": {"C 2p": 54, "O 2p": 34, "Cl 3p": 7}, "rms_radius_Å": 1.9, "without_that_electron_it_is_a": "doublet"}}, "attachment": {"vertical_electron_affinity": {"eV": {"ωB97M-V": 2.34, "PBE0-D3(BJ)": 2.47, "r²SCAN-D4": 2.46, "B2GP-PLYP-D3(BJ)": 2.28}, "agreement": "They agree on its sign, and span 0.19 eV (8% of ωB97M-V's).", "of_which_eV": {"spin–orbit": 0.0}}, "adiabatic_electron_affinity": {"eV": {"ωB97M-V": 3.08, "PBE0-D3(BJ)": 3.12, "r²SCAN-D4": 3.16, "B2GP-PLYP-D3(BJ)": 3.0}, "agreement": "They agree on its sign, and span 0.16 eV (5% of ωB97M-V's).", "of_which_eV": {"zero-point": 0.07, "spin–orbit": 0.0}}, "anion's_vertical_detachment_energy": {"eV": {"ωB97M-V": 3.7, "PBE0-D3(BJ)": 3.75, "r²SCAN-D4": 3.68, "B2GP-PLYP-D3(BJ)": 3.59}, "agreement": "They agree on its sign, and span 0.16 eV (4% of ωB97M-V's).", "of_which_eV": {"spin–orbit": 0.0}}, "the_ion's_relaxation_from_the_neutral's_structure_in_ωB97M-V_eV": -0.66, "the_extra_electron's_orbital_in_the_relaxed_anion_in_ωB97M-V": {"percent_on": {"C 2p": 64, "O 2p": 21, "Zr 4d": 5, "F 2p": 4}, "rms_radius_Å": 2.0, "without_that_electron_it_is_a": "singlet"}}, "breaking": {"a_threshold_is": "The least energy that an electron has to bring, for two parts at rest in their lowest forms. An ion can appear later than that, since no barrier or rate of breaking is calculated, and attachment happens only at the molecule's resonances, which aren't calculated either. A negative threshold means that the step gives out energy. To break a bond into neutrals or an ion pair, an electron usually has to excite the molecule first, which can take several eV more than the energy given. Only the breaks that are listed were calculated, and another, such as one within a ligand or the loss of H2 or HX, may need less.", "breaks": [{"parts": [{"species": "ZrCl2(hfac)", "name": "dichloro(hexafluoroacetylacetonato)zirconium", "spins": {"ZrCl2(hfac)": "doublet"}, "notes": ["Its ions weren't calculated here."]}, {"species": "Cl", "name": "chlorine atom", "spins": {"Cl": "doublet", "Cl⁺": "triplet", "Cl⁻": "singlet"}, "in_ωB97M-V_eV": {"adiabatic ionisation energy": 12.99, "adiabatic electron affinity": 3.59}}], "thresholds": [{"bond dissociation energy at 0 K": "ZrCl3(hfac) → ZrCl2(hfac) + Cl", "eV": {"ωB97M-V": 3.71, "PBE0-D3(BJ)": 3.55, "r²SCAN-D4": 3.59, "B2GP-PLYP-D3(BJ)": 3.76}, "agreement": "They agree on its sign, and span 0.21 eV (6% of ωB97M-V's).", "of_which_eV": {"zero-point": -0.08, "spin–orbit": -0.04}}, {"dissociative ionisation": "e⁻ + ZrCl3(hfac) → ZrCl2(hfac) + Cl⁺ + 2 e⁻", "eV": {"ωB97M-V": 16.69, "PBE0-D3(BJ)": 16.52, "r²SCAN-D4": 16.61, "B2GP-PLYP-D3(BJ)": 16.65}, "agreement": "They agree on its sign, and span 0.17 eV (1% of ωB97M-V's).", "of_which_eV": {"zero-point": -0.08, "spin–orbit": -0.01}, "dissociation_energy_of_ZrCl3(hfac)⁺_into_these_in_ωB97M-V_eV": 6.54}, {"dissociative attachment": "e⁻ + ZrCl3(hfac) → ZrCl2(hfac) + Cl⁻", "eV": {"ωB97M-V": 0.12, "PBE0-D3(BJ)": 0.03, "r²SCAN-D4": 0.01, "B2GP-PLYP-D3(BJ)": 0.25}, "agreement": "They leave its sign open, as one is within 0.05 eV of zero, and span 0.24 eV (200% of ωB97M-V's).", "of_which_eV": {"zero-point": -0.08, "spin–orbit": 0.0}, "dissociation_energy_of_ZrCl3(hfac)⁻_into_these_in_ωB97M-V_eV": 3.2}]}, {"parts": [{"species": "ZrCl3", "name": "zirconium trichloride", "spins": {"ZrCl3": "doublet", "ZrCl3⁺": "singlet", "ZrCl3⁻": "singlet"}, "in_ωB97M-V_eV": {"adiabatic ionisation energy": 7.89, "adiabatic electron affinity": 1.42}}, {"species": "hfac", "name": "the neutral radical of the hexafluoroacetylacetonato ligand", "spins": {"hfac": "doublet", "hfac⁺": "singlet", "hfac⁻": "singlet"}, "in_ωB97M-V_eV": {"adiabatic ionisation energy, to hfac⁺ (rearranged)": 9.98, "adiabatic electron affinity": 4.0}, "notes": ["hfac⁺ has 1 new C–O contact at a bonding distance (1.57 Å).", "In the search's def2-SVP, the lowest form with the neutral's bonds is a triplet 0.9 eV higher, which may not be a minimum.", "In ωB97M-V the form found of hfac⁺ lies 0.07 eV above CF3C(O)CHCO and CF3⁺, so it's at best metastable, and a loose complex of those would be lower."]}], "thresholds": [{"bond dissociation energy at 0 K": "ZrCl3(hfac) → ZrCl3 + hfac", "eV": {"ωB97M-V": 5.06, "PBE0-D3(BJ)": 5.01, "r²SCAN-D4": 5.06, "B2GP-PLYP-D3(BJ)": 5.37}, "agreement": "They agree on its sign, and span 0.36 eV (7% of ωB97M-V's).", "of_which_eV": {"zero-point": -0.11, "spin–orbit": 0.0}}, {"dissociative ionisation": "e⁻ + ZrCl3(hfac) → ZrCl3⁺ + hfac + 2 e⁻", "eV": {"ωB97M-V": 12.95, "PBE0-D3(BJ)": 12.83, "r²SCAN-D4": 12.83, "B2GP-PLYP-D3(BJ)": 13.19}, "agreement": "They agree on its sign, and span 0.36 eV (3% of ωB97M-V's).", "of_which_eV": {"zero-point": -0.1, "spin–orbit": 0.0}, "dissociation_energy_of_ZrCl3(hfac)⁺_into_these_in_ωB97M-V_eV": 2.8}, {"dissociative ionisation": "e⁻ + ZrCl3(hfac) → ZrCl3 + hfac⁺ (rearranged) + 2 e⁻", "eV": {"ωB97M-V": 15.04, "PBE0-D3(BJ)": 15.05, "r²SCAN-D4": 15.12, "B2GP-PLYP-D3(BJ)": 15.33}, "agreement": "They agree on its sign, and span 0.29 eV (2% of ωB97M-V's).", "of_which_eV": {"zero-point": -0.08, "spin–orbit": 0.0}, "dissociation_energy_of_ZrCl3(hfac)⁺_into_these_in_ωB97M-V_eV": 4.89}, {"dissociative attachment": "e⁻ + ZrCl3(hfac) → ZrCl3⁻ + hfac", "eV": {"ωB97M-V": 3.64, "PBE0-D3(BJ)": 3.72, "r²SCAN-D4": 3.77, "B2GP-PLYP-D3(BJ)": 4.07}, "agreement": "They agree on its sign, and span 0.43 eV (12% of ωB97M-V's).", "of_which_eV": {"zero-point": -0.14, "spin–orbit": 0.0}, "dissociation_energy_of_ZrCl3(hfac)⁻_into_these_in_ωB97M-V_eV": 6.72}, {"dissociative attachment": "e⁻ + ZrCl3(hfac) → ZrCl3 + hfac⁻", "eV": {"ωB97M-V": 1.06, "PBE0-D3(BJ)": 1.03, "r²SCAN-D4": 1.04, "B2GP-PLYP-D3(BJ)": 1.2}, "agreement": "They agree on its sign, and span 0.17 eV (16% of ωB97M-V's).", "of_which_eV": {"zero-point": -0.11, "spin–orbit": 0.0}, "dissociation_energy_of_ZrCl3(hfac)⁻_into_these_in_ωB97M-V_eV": 4.13}, {"ion pair": "e⁻ + ZrCl3(hfac) → ZrCl3⁺ + hfac⁻ + e⁻", "eV": {"ωB97M-V": 8.94, "PBE0-D3(BJ)": 8.84, "r²SCAN-D4": 8.81, "B2GP-PLYP-D3(BJ)": 9.02}, "agreement": "They agree on its sign, and span 0.21 eV (2% of ωB97M-V's).", "of_which_eV": {"zero-point": -0.09, "spin–orbit": 0.0}}]}], "notes": ["Some or all of the channels that give an ion of ZrCl2(hfac) are missing here, and they may need much less than those given."]}, "structures": [{"species": "ZrCl3(hfac)", "spin": "singlet", "in_ωB97X-D3(BJ)": {"parts": [{"part": "Zr", "count": 1, "Hirshfeld_charge_e": 0.65}, {"part": "Cl", "count": 2, "distances_Å": {"Zr–Cl": 2.324}, "Hirshfeld_charge_e": -0.18}, {"part": "Cl", "count": 1, "distances_Å": {"Zr–Cl": 2.337}, "Hirshfeld_charge_e": -0.2}, {"part": "hfac", "count": 1, "distances_Å": {"Zr–O": [2.094, 2.2]}, "Hirshfeld_charge_e": -0.1}], "angles_degrees": {"Cl–Zr–Cl": [101, 115], "Cl–Zr–O": [88, 89, 120, 121, 164], "O–Zr–O": [75]}, "zero_point_energy_eV": 1.955, "atoms_Å": "Zr 0.000 0.000 0.000; Cl 1.603 -1.614 0.476; Cl -0.208 0.544 -2.250; Cl 1.067 1.914 0.811; F -3.652 1.846 2.403; C -3.418 0.587 2.791; F -4.590 0.013 3.094; F -2.661 0.611 3.894; C -2.680 -0.178 1.673; O -1.571 0.358 1.338; C -3.224 -1.331 1.135; C -2.516 -2.002 0.117; C -3.099 -3.291 -0.510; F -3.344 -3.085 -1.809; F -4.243 -3.658 0.085; F -2.220 -4.290 -0.389; O -1.416 -1.645 -0.358; H -4.178 -1.712 1.490"}}, {"species": "ZrCl3(hfac)⁺", "spin": "doublet", "⟨S²⟩_in_ωB97M-V": 0.76, "starts_relaxed": {"by the learned potential": 24, "by DFT": 3}, "in_ωB97X-D3(BJ)": {"parts": [{"part": "Zr", "count": 1, "Hirshfeld_charge_e": 0.78, "Hirshfeld_spin": 0.0}, {"part": "Cl", "count": 2, "distances_Å": {"Zr–Cl": 2.445}, "Hirshfeld_charge_e": 0.07, "Hirshfeld_spin": 0.5}, {"part": "Cl", "count": 1, "distances_Å": {"Zr–Cl": 2.27}, "Hirshfeld_charge_e": -0.06, "Hirshfeld_spin": 0.0}, {"part": "hfac", "count": 1, "distances_Å": {"Zr–O": [2.04, 2.043]}, "Hirshfeld_charge_e": 0.14, "Hirshfeld_spin": 0.0}], "angles_degrees": {"Cl–Zr–Cl": [64, 114], "Cl–Zr–O": [92, 93, 109, 136, 137], "O–Zr–O": [80]}, "zero_point_energy_eV": 1.955, "atoms_Å": "Zr 0.000 0.000 0.000; Cl 2.273 -0.890 0.140; Cl -0.278 1.530 -1.654; Cl 1.344 0.803 1.878; F -4.252 0.724 1.874; C -3.733 -0.426 2.304; F -4.700 -1.331 2.430; F -3.148 -0.235 3.487; C -2.663 -0.896 1.290; O -1.695 -0.069 1.137; C -2.779 -2.111 0.616; C -1.812 -2.484 -0.315; C -1.915 -3.809 -1.108; F -1.939 -3.529 -2.411; F -3.017 -4.477 -0.777; F -0.844 -4.554 -0.832; O -0.772 -1.789 -0.602; H -3.635 -2.758 0.802"}}, {"species": "ZrCl3(hfac)⁻", "spin": "doublet", "⟨S²⟩_in_ωB97M-V": 0.78, "starts_relaxed": {"by the learned potential": 24, "by DFT": 3}, "in_ωB97X-D3(BJ)": {"parts": [{"part": "Zr", "count": 1, "Hirshfeld_charge_e": 0.65, "Hirshfeld_spin": 0.05}, {"part": "Cl", "count": 1, "distances_Å": {"Zr–Cl": 2.43}, "Hirshfeld_charge_e": -0.32, "Hirshfeld_spin": 0.01}, {"part": "Cl", "count": 2, "distances_Å": {"Zr–Cl": 2.388}, "Hirshfeld_charge_e": -0.27, "Hirshfeld_spin": 0.01}, {"part": "hfac", "count": 1, "distances_Å": {"Zr–O": [2.011, 2.042]}, "Hirshfeld_charge_e": -0.78, "Hirshfeld_spin": 0.93}], "angles_degrees": {"Cl–Zr–Cl": [94, 117], "Cl–Zr–O": [88, 91, 121, 170], "O–Zr–O": [82]}, "zero_point_energy_eV": 1.882, "atoms_Å": "Zr 0.000 0.000 0.000; Cl 2.267 -0.606 0.631; Cl 0.274 -0.661 -2.279; Cl 0.293 2.315 0.509; F -1.192 -2.254 4.012; C -1.803 -2.724 2.898; F -3.038 -3.134 3.275; F -1.117 -3.832 2.533; C -1.855 -1.697 1.798; O -0.650 -1.301 1.389; C -3.057 -1.221 1.285; C -3.090 -0.261 0.275; C -4.385 0.269 -0.284; F -4.512 1.605 -0.105; F -5.467 -0.307 0.292; F -4.493 0.057 -1.617; O -2.007 0.264 -0.268; H -3.993 -1.609 1.684"}}], "notes_on_the_results": {"doubts": ["The methods disagree on the spin of ZrCl3⁻: the triplet is lower in PBE0-D3(BJ), by up to 0.02 eV. The relaxed ZrCl3⁻ is taken as the singlet in every method.", "In the reference determinant of B2GP-PLYP-D3(BJ), ZrCl3⁻ is a mixture of spins (⟨S²⟩ is 0.62, against 0.00 for a pure singlet), which makes B2GP-PLYP-D3(BJ) less sure."]}, "run_times": ["ωB97X-D3(BJ) relaxations of a neutral species, with its vibrations, and its single points in four functionals and with spin–orbit coupling, and its ions at that structure, its Hartree–Fock orbitals and its dipole in small fields, in PySCF, 2 runs (14 to 18 atoms): 1,378 to 2,951 s each on 16 vCPUs (AMD EPYC, Intel Xeon).", "search over the ions' shapes, conformers and spins, with the learned potential OrbMol-v2, 3 runs (4 to 18 atoms): 20 to 116 s each on 4 vCPUs (AMD EPYC).", "ωB97X-D3(BJ) relaxations of a cation, with its vibrations, and its single points in four functionals and with spin–orbit coupling, in PySCF, 2 runs (14 to 18 atoms): 1,197 to 4,674 s each on 16 vCPUs (AMD EPYC).", "ωB97X-D3(BJ) relaxations of an anion, with its vibrations, and its single points in four functionals and with spin–orbit coupling, in PySCF, 2 runs (14 to 18 atoms): 806 to 7,582 s each on 16 vCPUs (AMD EPYC).", "search over shapes, conformers and spins, with the learned potential OrbMol-v2 (17 atoms): 35 s on 4 vCPUs (AMD EPYC).", "ωB97X-D3(BJ) relaxations of a neutral species, with its vibrations, and its single points in four functionals and with spin–orbit coupling, in PySCF (17 atoms): 3,294 s on 16 vCPUs (Intel Xeon).", "ωB97X-D3(BJ) relaxations of a neutral species, with its vibrations, and its single points in four functionals and with spin–orbit coupling, and its ions at that structure, its Hartree–Fock orbitals and its dipole in small fields, in PySCF, 2 runs (1 to 4 atoms): 20 to 479 s each on 4 vCPUs (AMD EPYC).", "ωB97X-D3(BJ) relaxations of a cation, with its vibrations, and its single points in four functionals and with spin–orbit coupling, in PySCF, 2 runs (1 to 4 atoms): 14 to 255 s each on 4 vCPUs (AMD EPYC).", "ωB97X-D3(BJ) relaxations of an anion, with its vibrations, and its single points in four functionals and with spin–orbit coupling, in PySCF, 2 runs (1 to 4 atoms): 13 to 1,141 s each on 4 vCPUs (AMD EPYC)."]}